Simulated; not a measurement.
{"formula": "RbBiMnTe3", "space_group": "P2_1/m", "property": "band gap", "method": {"name": "HSE06, without phonons or spin–orbit coupling, but for the values that name the coupling", "program": "dft", "known_error": "In our tests on 44 magnetic insulators of 3d metals, HSE06 missed the measured gap, mostly an edge of absorption, by 0.7 eV on average, and was usually too wide."}, "notes": ["Whether the gap is direct is judged in the zone of the magnetic cell, which is twice as large as the crystal's primitive cell and folds its bands.", "That is with the moments along c, and is only an estimate, since a magnet's band edges may be other states in the two methods.", "The remaining notes are on the crystal's structure and ground state.", "r²SCAN+rVV10 can choose the wrong magnetic order, or give one to a crystal that really has none."], "caution": "The crystal's structure or ground state is in some doubt; see the notes after the results.", "values": {"band_gap_eV": 1.96, "gap_type": "indirect", "least_direct_gap_eV": 2.11, "band_gap_with_spin_orbit_eV": 1.29}, "structure": {"cell": {"a": 9.983, "b": 4.484, "c": 10.403, "beta": 107.25}, "sites": [["Rb", "2e", 0.2006, 0.25, 0.2405], ["Bi", "2e", 0.6687, 0.25, 0.1286], ["Mn", "2e", 0.0776, 0.25, 0.601], ["Te", "2e", 0.1118, 0.25, 0.8703], ["Te", "2e", 0.539, 0.25, 0.8313], ["Te", "2e", 0.7981, 0.25, 0.4693]], "relaxed_in": "r²SCAN+rVV10", "starting_structure": "a calculated one from the Alexandria database"}, "ground_state": {"method": "r²SCAN+rVV10", "program": "dft", "energy_above_hull_meV_per_atom": 10, "band_gap_eV": 1.62, "band_gap_with_spin_orbit_eV": 0.95, "magnetic_order": "antiferromagnetic"}, "notes_on_the_results": {"notes": ["The gap with spin–orbit coupling is HSE06's, less the 0.67 eV that the coupling takes from the gap in r²SCAN+rVV10 on this structure.", "The remaining notes are on the crystal's structure and ground state.", "The ground state's band edges weren't searched for again with spin–orbit coupling, so its gap with that may be too wide."]}, "run_times": {"this_property": ["HSE06 single point with band energies (24 atoms, 15 k-points, bands at 8 k-points, spin-polarised): 2.9 min on 32 vCPUs (Intel Xeon).", "PBEsol+U single point (24 atoms, 6 k-points, spin-polarised): 33 s on 4 vCPUs (Intel Xeon).", "HSE06 single point (24 atoms, 15 k-points, spin-polarised): 45 s on 32 vCPUs (Intel Xeon).", "Together these used 2.0 vCPU-hours."]}}